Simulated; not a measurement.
{"formula": "La2O2Te", "space_group": "I4/mmm", "property": "core-level shift in X-ray photoemission", "of": {"line": "Te 3d", "reference": "NiTe₂, in space group 164"}, "method": {"name": "r²SCAN without spin–orbit coupling, with a core electron taken out of one atom in a supercell of 45 atoms, and the valence electrons relaxed (ΔSCF). Our own script subtracts the reference crystal's result", "program": "VASP 6.6.1, with our DFT code and pydefect 0.10.1 for a charged supercell's images", "known_error": "In our tests on 16 lines of oxides with a gap, 11 shifts were 0.4 to 1.5 eV above the measured ones, by 1.1 on average, and the others, which were Ti's and those of the narrow-gap Bi₂O₂Se, were up to 0.8 below them."}, "notes": ["The hole leaves the supercell charged. The screening part includes a correction of +0.34 eV for its periodic images, with the electrons' permittivity of 5.6 to 6.5 that our DFT code gives in r²SCAN.", "Counted from the valence band's top, as the known error's measurements of such crystals are too, a shift tells as much of that top as of the atom's charge. Counted from the Fermi level, as most spectra are, the line would lie higher by up to that top's real distance from the conduction band. The top is r²SCAN's, whose error differs between kinds of state, so a small shift between two crystals with unlike tops may be the functional's.", "If the valence band's top is mainly of the p states of Te, spin–orbit coupling would raise it, and the shift with it, by tenths of an eV.", "A positive shift is a higher binding energy than the reference's. The initial-state part is from the level's depth in the ground state, and the screening part is positive where the hole is screened less well than in the reference. Satellites, vibrations and surfaces are left out.", "The level's depth is from the crystal's own cell, and the screening part from two runs of the supercell with the same settings, with the hole and without. There the hole's atom is a species of its own, and the others may have softer PAW files.", "The reference was calculated at its measured structure.", "The remaining notes are on the crystal's structure and ground state.", "The gap in r²SCAN is typically 20 to 30% too narrow, by our tests.", "With spin–orbit coupling a gap in r²SCAN is usually too narrow, so it needn't be nearer the real one than the gap without."], "structure": {"cell": {"a": 4.131, "c": 13.159}, "sites": [["La", "4e", 0, 0, 0.3409], ["O", "4d", 0, 0.5, 0.25], ["Te", "2a", 0, 0, 0]], "relaxed_in": "r²SCAN", "starting_structure": "a measured one from the Crystallography Open Database"}, "values": {"binding_energy_from_the_valence_band_top_eV": 571.48, "binding_energy_shift_eV": -1.14, "initial_state_part_eV": -2.3, "screening_part_eV": 1.16, "counted_from": "the valence band's top", "reference_counted_from": "the Fermi level"}, "ground_state": {"method": "r²SCAN", "program": "our DFT code", "energy_above_hull_meV_per_atom": 0, "magnetic_order": "none"}, "run_times": {"this_property": ["Our DFT code, r²SCAN DFPT permittivity and Born charges with their ground state (5 atoms, 147 k-points, 147-point k-mesh for the density and further k-points of its own for the field's response): 16 s on 4 vCPUs (AMD EPYC).", "pydefect, image-charge correction: 2 s on 4 vCPUs (Intel Xeon).", "Its runs, timed or not, include those on its reference."]}}